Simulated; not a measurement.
{"formula": "Li8La7Ge10", "space_group": "Cmmm", "property": "orbital make-up of the electronic states", "method": {"name": "r²SCAN, with Löwdin's projections of the states", "program": "our DFT code", "known_error": "In our tests on 61 crystals, our DFT code and VASP agreed within 0.05 eV on a centre and 1 point on a share nine times in ten, but another choice of orbitals often changes a share by 10 to 60% of itself, and typically moves a centre by 0.1 eV, or by 0.3 for an early metal's d and 0.7 for a metal's p."}, "notes": ["Our DFT code projects the states on free atoms' orbitals, made orthogonal by Löwdin's method, and our own script averages over energy, so counts and shares are approximate.", "A shell's centre is the mean energy of the middle 80% of its filled states, over all its element's atoms, and its marks are the means around their 10% and 90% points. Its count includes its share of the bonds, so a formally empty shell has one too.", "Energies are from the Fermi level, and states are counted down to −12 eV, or −17 for La 5d, Ge 4s and Ge 4p. A shell may have gaps between its marks, so its centre is a mean and needn't be a level. Weight in a distant band can pull a mark far out, and the centre too.", "Densities of states are of both spins, and are converged to about 5%, except beside narrow peaks and in dips. Those at the Fermi level are averaged over about 0.1 eV, so beside a steep edge they take in its tail.", "The rest of the states lies in shells that aren't named, such as most elements' outer s, or in no orbital, as between the atoms. Most metals' empty p shells aren't projected on, so their neighbours' counts and shares take in part of that weight.", "The d shell of La is wide enough to take in part of the neighbours' states, so its weight in the filled states and at the Fermi level can be too high.", "The f shell of La is empty in the free atom, so its count is mixed in from other states, and its weight in the filled states and at the Fermi level depends much on the projection."], "values": {"filled_shells": {"La 5d": {"electrons_per_atom": 2.1, "centre_eV": -1.89, "lower_mark_eV": -6.8, "upper_mark_eV": -0.5}, "La 4f": {"electrons_per_atom": 0.1, "centre_eV": -1.19, "lower_mark_eV": -4.4, "upper_mark_eV": -0.3}, "Ge 4s": {"electrons_per_atom": 1.4, "centre_eV": -7.85, "lower_mark_eV": -10.0, "upper_mark_eV": -5.6}, "Ge 4p": {"electrons_per_atom": 3.2, "centre_eV": -1.73, "lower_mark_eV": -4.2, "upper_mark_eV": -0.6}}, "states_at_the_fermi_level_per_eV_per_atom": 0.18, "mean_states_per_eV_per_atom_in_ranges_from_the_fermi_level": {"−1.5 to 0 eV": 0.66, "−0.3 to 0 eV": 0.26, "0 to 0.3 eV": 0.15, "0 to 1.5 eV": 0.3}, "shares_at_the_fermi_level_percent": {"Ge 4p": 47, "La 5d": 39, "La 4f": 8, "Ge 4s": 1, "the rest": 5}, "states_at_the_fermi_level_per_eV_per_atom_of_its_element": {"La 5d": 0.25, "La 4f": 0.049, "Ge 4s": 0.005, "Ge 4p": 0.21}}, "structure": {"cell": {"a": 7.013, "b": 34.089, "c": 4.531}, "sites": [["Li", "8p", 0.1876, 0.3562, 0], ["Li", "8q", 0.1901, 0.0748, 0.5], ["La", "2a", 0, 0, 0], ["La", "4i", 0, 0.4416, 0], ["La", "4j", 0, 0.1599, 0.5], ["La", "4j", 0, 0.2793, 0.5], ["Ge", "4h", 0.3197, 0, 0.5], ["Ge", "4i", 0, 0.0941, 0], ["Ge", "4j", 0, 0.3731, 0.5], ["Ge", "8p", 0.1791, 0.2163, 0]], "relaxed_in": "r²SCAN", "starting_structure": "a measured one from the Crystallography Open Database"}, "ground_state": {"method": "r²SCAN", "program": "our DFT code", "energy_above_hull_meV_per_atom": 0, "magnetic_order": "none"}, "notes_on_the_results": {"notes": ["Within 1.5 eV of the Fermi level the density of states, per eV and atom and averaged over about 0.1 eV, is highest (1.01) at −0.75 eV. It stays above half of that from −1.73 to −0.43 eV, which reaches beyond those 1.5 eV. Within 1.5 eV of the Fermi level it is lowest (0.15) at +0.20 eV."]}, "run_times": {"this_property": ["Our DFT code, r²SCAN single point with density of states (25 atoms, 200 k-points, 1,500-point k-mesh for the density of states): 3.0 min on 16 vCPUs (AMD EPYC)."]}}